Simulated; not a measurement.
{"formula": "CoV3(PO4)4", "space_group": "P1", "property": "relaxed structure and formation energy", "method": {"name": "r²SCAN+U (U = 2.3 eV on Co and 1 eV on V)", "program": "dft", "known_error": "On oxides and halides with a U in our tests, it missed measured formation enthalpies by 0.03 eV per atom and volumes by 1% on average. Its competing phases and elements may have used any of our builds. Put on one zero, their energies agreed within 0.13 meV per atom in nine of ten, but about one magnetic run in fifty ended in another state."}, "notes": ["A learned potential took the relaxation's first steps, and DFT finished it. No distortion of lower symmetry was looked for, except any that an order of spins or orbitals brings, so the crystal may be unstable against one.", "The hull is built from a list of measured and predicted phases of these elements, in the same method. Most of those were relaxed by a learned potential and then loosely by DFT, which in a few left the potential's cell as it was.", "The energies of the metals with a U, and of O₂, F₂ and Cl₂, each have a shift that is fitted to measured formation enthalpies.", "A label such as V1 counts that element's sites, in the structure's order.", "The formation energy is relative to Co's fitted energy, V's fitted energy, black P (measured enthalpies usually start from red P or else from white P, which lies higher) and O₂'s fitted energy.", "In our tests on oxides, the gap in r²SCAN with a U missed measured ones by 0.5 eV on average, and was about as often too wide as too narrow.", "r²SCAN+U can choose the wrong magnetic order, or give one to a crystal that really has none.", "With a U, an order of the d orbitals can distort a crystal far more than it really does."], "caution": "Some of these results are doubtful; see the notes after them.", "structure": {"cell": {"a": 4.807, "b": 5.765, "c": 9.841, "alpha": 89.94, "beta": 89.31, "gamma": 89.82}, "sites": [["Co", "1a", 0, 0, 0], ["V", "1a", 0.0989, 0.5007, 0.5464], ["V", "1a", 0.5018, 0.5018, 0.0581], ["V", "1a", 0.5988, 0.0053, 0.5094], ["P", "1a", 0.1653, 0.9966, 0.6854], ["P", "1a", 0.4842, 0.0015, 0.1899], ["P", "1a", 0.6713, 0.5045, 0.3692], ["P", "1a", 0.9399, 0.5, 0.8768], ["O", "1a", 0.225, 0.005, 0.8339], ["O", "1a", 0.2488, 0.5016, 0.9102], ["O", "1a", 0.3147, 0.2029, 0.6062], ["O", "1a", 0.3151, 0.789, 0.6116], ["O", "1a", 0.3439, 0.2162, 0.1161], ["O", "1a", 0.3437, 0.7895, 0.114], ["O", "1a", 0.3617, 0.5026, 0.3959], ["O", "1a", 0.3977, 0.9968, 0.3382], ["O", "1a", 0.7357, 0.5022, 0.217], ["O", "1a", 0.7786, 0.7022, 0.9485], ["O", "1a", 0.7795, 0.2993, 0.9497], ["O", "1a", 0.7928, 0.0007, 0.1721], ["O", "1a", 0.8181, 0.7112, 0.4416], ["O", "1a", 0.8198, 0.2984, 0.4436], ["O", "1a", 0.8566, 0.995, 0.6561], ["O", "1a", 0.9102, 0.498, 0.7242]], "relaxed_in": "r²SCAN+U (U = 2.3 eV on Co and 1 eV on V)", "before_relaxation": {"source": "a calculated one from the Materials Project", "space_group": "Pm", "cell": {"a": 4.894, "b": 5.892, "c": 10.022, "beta": 90.5}, "sites": [["Co", "1a", 0, 0, 0], ["V", "1a", 0.4429, 0, 0.506], ["V", "1b", 0.5073, 0.5, 0.0535], ["V", "1b", 0.94, 0.5, 0.5454], ["P", "1a", 0.5236, 0, 0.1817], ["P", "1a", 0.8776, 0, 0.6807], ["P", "1b", 0.0705, 0.5, 0.8759], ["P", "1b", 0.3725, 0.5, 0.3705], ["O", "1a", 0.1832, 0, 0.6531], ["O", "1a", 0.2187, 0, 0.1656], ["O", "1a", 0.6151, 0, 0.3272], ["O", "1a", 0.8106, 0, 0.8268], ["O", "1b", 0.1109, 0.5, 0.7255], ["O", "1b", 0.3009, 0.5, 0.2204], ["O", "1b", 0.6797, 0.5, 0.3936], ["O", "1b", 0.7628, 0.5, 0.9057], ["O", "2c", 0.2263, 0.2966, 0.4441], ["O", "2c", 0.2286, 0.3007, 0.9482], ["O", "2c", 0.6655, 0.2091, 0.1063], ["O", "2c", 0.7298, 0.2036, 0.6037]]}}, "values": {"formation_energy_eV_per_atom": -2.405, "energy_above_hull_meV_per_atom": 46, "band_gap_eV": 0.31, "gap_is_direct": false, "least_direct_gap_eV": 0.46, "density_g_per_cm3": 3.6, "volume_Å3_per_atom": 11.36, "magnetic_order": "ferrimagnetic", "kind_of_order_is_decided_in_this_method": true, "net_moment_μB_per_formula_unit": 2.0, "dimensions_of_bonding": 3, "is_polar": true, "nearest_neighbours_Å": {"P–O": 1.49, "V–O": 1.9, "Co–O": 1.95}, "neighbours": {"Co": "6 O (4 at 1.95 to 2.09 and 2 at 2.34 to 2.38 Å) [CoO₆ octahedron, uneven bonds, angles 63 to 111°]", "V1 and V3": "6 O at 1.91 to 2.10 Å [VO₆ octahedron, angles 70 to 109°]", "V2": "6 O at 1.90 to 2.06 Å [VO₆ octahedron, angles 69 to 121°]", "P1, P2, P3 and P4": "4 O at 1.49 to 1.59 Å", "O1 and O12": "1 P at 1.49 Å and 1 Co at 1.95 Å (P–O–Co 127 to 135°)", "O2, O7, O8, O9, O15 and O16": "1 P at 1.51 to 1.53 Å and 1 V at 1.91 to 1.96 Å (P–O–V 133 to 147°)", "O3, O4, O13 and O14": "1 P at 1.56 to 1.59 Å and 2 V at 2.01 to 2.10 Å", "O5 and O6": "1 P at 1.59 Å, 1 V at 1.90 Å (P–O–V 130°) and 1 Co at 2.34 to 2.38 Å", "O10 and O11": "1 P at 1.56 Å, 1 V at 2.06 Å and 1 Co at 2.08 to 2.09 Å"}, "shortest_distances_of_other_pairs_Å": {"V–V": 3.74, "Co–V": 3.78}, "lowest_mixture_of_other_formulas": [{"formula": "VPO4", "space_group": "Cmcm", "share_of_atoms": 0.5, "formation_energy_eV_per_atom": -2.574, "structure_is_from": "the Materials Project"}, {"formula": "Co(VO)2(PO4)2", "space_group": "P2_1/c", "share_of_atoms": 0.208, "formation_energy_eV_per_atom": -2.382, "structure_is_from": "the Materials Project"}, {"formula": "Co2P2O7", "space_group": "P2_1/c", "share_of_atoms": 0.153, "formation_energy_eV_per_atom": -2.133, "structure_is_from": "the Materials Project"}, {"formula": "VP2O7", "space_group": "P-1", "share_of_atoms": 0.139, "formation_energy_eV_per_atom": -2.462, "structure_is_from": "Alexandria"}], "energy_above_that_mixture_meV_per_atom": 46}, "notes_on_the_results": {"notes": ["The crystal's structure is within 0.1 Å of space group Pm.", "The crystal's relaxation began in space group Pm with 24 atoms in the primitive cell, and didn't keep that symmetry.", "Through its 6 O, Co shares an edge with 1 P, and corners with 4 V and 4 P. Through their 6 O, V1 and V3 each share an edge with 1 P, and corners with 4 V (V–O–V 129 to 132°) and 4 P. Through its 6 O, V2 shares an edge with 1 P, and corners with 4 Co and 4 P. Through its 4 O, each P shares edges with 0 to 1 Co and 0 to 1 V, and corners with 0 to 2 Co and 2 to 4 V.", "No other structure of this formula was found to lie lower.", "Occupations of the d shells' natural orbitals, out of 1 for each spin, with U = 2.3 eV on Co and 1 eV on V: Co, majority 1.00 × 3, 0.99 × 2 and minority 0.99, 0.98, 0.13, 0.07, 0.03; V3, majority 0.98, 0.97, 0.25, 0.20, 0.16 and minority 0.20, 0.17, 0.11, 0.07, 0.06; V2, majority 0.99, 0.31 × 2, 0.26, 0.22 and minority 0.27, 0.26, 0.18, 0.16, 0.11; V1, majority 0.99, 0.98, 0.23, 0.20, 0.16 and minority 0.20, 0.17, 0.10, 0.07, 0.06.", "The electrons with a U may settle in several states, and this is the lowest that a search found in this cell. The orbitals with a U have less symmetry than the starting structure, and the atoms were free to follow.", "The band gap is indirect, from the zone-boundary point k = (0, 0.5, 0.5) to the zone-boundary point k = (0.5, 0.5, 0.5). Both edges of the gap belong to the majority spin. The least direct gap within one spin lies at a point near k = (0.26, 0.44, 0.45). Here k is in the reciprocal axes of the conventional cell."]}, "run_times": {"relaxation_and_ground_state": ["The learned potential PET-OMat, first guess at the structure, which DFT may not use (24 atoms): 12 s on 4 vCPUs (AMD EPYC).", "r²SCAN+U single point, 32 runs: from 27 s (24 atoms, 24 k-points, spin-polarised, light settings) to 11 min (24 atoms, 50 k-points, spin-polarised, light settings) on 4 vCPUs, summing to 67 min.", "r²SCAN+U single point, 3 runs (spin-polarised): from 4 s (24 atoms, 50 k-points, light settings) to 7 s (24 atoms, 192 k-points) on one H100 GPU, summing to 15 s.", "r²SCAN+U single point, 14 runs (48 atoms, spin-polarised, light settings): from 36 s to 5.7 min (both of those: 24 k-points) on 16 vCPUs, summing to 22 min.", "r²SCAN+U search for the lowest filling of the orbitals, 3 runs (24 atoms, 12 k-points, spin-polarised, light settings): 3.9 to 6.5 min each on 4 vCPUs (Intel Xeon 6975P-C), summing to 16 min.", "r²SCAN+U relaxation (24 atoms, 72 k-points, spin-polarised, 12 steps): 7.2 min on 4 vCPUs (Intel Xeon 6975P-C).", "r²SCAN+U relaxation, 8 runs (spin-polarised): from 93 s (24 atoms, 144 k-points, 2 steps) to 9.9 min (48 atoms, 36 k-points, 10 steps) on 16 vCPUs, summing to 36 min.", "r²SCAN+U relaxation (48 atoms, 80 k-points, spin-polarised, 2 steps): 8 s on one H100 GPU.", "r²SCAN+U single point with band energies, 2 runs (24 atoms, 160 k-points, spin-polarised): 36 s (bands at 15 k-points) and 2.3 min (bands at 247 k-points) on 16 vCPUs (AMD EPYC).", "r²SCAN+U single point with band energies (24 atoms, 160 k-points, bands at 52 k-points, spin-polarised): 4.0 min on 4 vCPUs (Intel Xeon 6975P-C).", "Together these used 23 vCPU-hours and 24 s of an H100."]}}